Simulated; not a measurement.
{"formula": "Cs4RbBr5", "space_group": "I4/mmm", "property": "refractive index and optical absorption", "method": {"name": "r²SCAN+rVV10 by independent particles, moved to HSE06's gap, without excitons, local fields, phonons or spin–orbit coupling", "program": "dft", "known_error": "In our tests on 54 crystals with direct gaps over 1.2 eV, it missed the refractive index measured below the gap by 3% on average, while Abbe numbers were about a quarter too high, and absorption near the edge was often only half the measured."}, "notes": ["The onsets rest on HSE06's gap, which is too narrow in such halides, and leave out excitons, which lower a real edge and so take back part of that error. In our tests on five, that gap lay from 1.5 eV under the measured edge of absorption to 0.3 above it.", "The remaining notes are on the crystal's structure and ground state.", "The gap of a halide in r²SCAN+rVV10 is typically 25 to 35% too narrow, by our tests."], "caution": "Some of these results are doubtful; see the notes after them.", "values": {"refractive_index_at_long_wavelengths": 1.62, "electronic_permittivity": 2.61, "refractive_index_at_589_nm": 1.64, "birefringence_at_long_wavelengths": 0.0, "birefringence_at_589_nm": 0.0, "abbe_number": 38, "onset_of_direct_absorption_at_1_per_μm_eV": 5.54, "onset_above_band_gap_eV": 0.02, "onset_of_direct_absorption_at_10_per_μm_eV": 6.14, "direct_absorption_at_589_nm_per_μm": 0, "efficiency_of_an_ideal_solar_cell_0.5_μm_thick_by_direct_absorption_percent": 0.0}, "structure": {"cell": {"a": 5.064, "c": 35.738}, "sites": [["Cs", "4e", 0, 0, 0.1987], ["Cs", "4e", 0, 0, 0.4008], ["Rb", "2a", 0, 0, 0], ["Br", "2b", 0, 0, 0.5], ["Br", "4e", 0, 0, 0.0967], ["Br", "4e", 0, 0, 0.2997]], "relaxed_in": "r²SCAN+rVV10", "starting_structure": "a calculated one from the Alexandria database"}, "ground_state": {"method": "r²SCAN+rVV10", "program": "dft", "energy_above_hull_meV_per_atom": 40, "magnetic_order": "none"}, "notes_on_the_results": {"notes": ["Every transition is moved up by 0.69 eV, which makes the least direct gap 5.52 eV, as in HSE06. That is also its band gap.", "The transition across r²SCAN+rVV10's least direct gap, at Γ, is allowed: its Kane energy 2|p|²/m is 4.98 eV, as a mean over polarisations (4.5 across c and 5.9 along c). That is summed over the 3 transitions within about 0.03 eV of the lowest. Another strong transition lies only 0.06 eV higher, and isn't counted.", "The polarisations' onsets lie close together: their spread, from where one reaches 1 per μm to where all do, is 0.01 eV.", "Up to 13 eV, the mean ε₂, smoothed by 0.1 eV, has peaks of 3.3 at 8.1 eV, 3.3 at 9.3 eV and 3.5 at 10.2 eV.", "Spin–orbit coupling, which is left out, narrows the least direct gap by 0.18 eV, and may move the onsets by as much."]}, "run_times": {"this_property": ["HSE06 single point with band energies (10 atoms, 25 k-points, bands at 4 k-points): 18 s on 16 vCPUs (Intel Xeon).", "r²SCAN+rVV10 single point with independent-particle optics (10 atoms, 49 k-points, 115 bands, k·p interpolation between the k-points): 58 s on 4 vCPUs (Intel Xeon).", "r²SCAN+rVV10 single point with independent-particle optics (10 atoms, 49 k-points, 1 k-point for the optics, 39 empty bands): 49 s on 4 vCPUs (Intel Xeon).", "Together these used 12 vCPU-minutes."]}}